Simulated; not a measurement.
{"formula": "MgC2S2O6F6", "space_group": "R-3", "property": "band gap", "method": {"name": "HSE06, without phonons or spin–orbit coupling, but for the values that name the coupling", "program": "dft"}, "notes": ["Coordinates of k are in the reciprocal axes of the conventional cell."], "structure": {"cell": {"a": 4.942, "c": 30.427}, "sites": [["Mg", "3a", 0, 0, 0], ["C", "6c", 0, 0, 0.2211], ["S", "6c", 0, 0, 0.2817], ["O", "18f", 0.0301, 0.4039, 0.3734], ["F", "18f", 0.0294, 0.2671, 0.2066]], "relaxed_in": "r²SCAN+rVV10", "starting_structure": "a calculated one from the Materials Cloud three-dimensional crystals database, as copied in the data set Massive Atomic Diversity"}, "values": {"band_gap_eV": 8.98, "gap_type": "indirect", "valence_top_at": "zone-boundary point k = (0, 0.5, 1)", "conduction_bottom_at": "Γ", "least_direct_gap_eV": 9.03, "least_direct_gap_at": "Γ", "band_gap_with_spin_orbit_eV": 8.98}, "ground_state": {"method": "r²SCAN+rVV10", "program": "dft", "energy_above_hull_meV_per_atom": 144, "band_gap_eV": 7.69, "magnetic_order": "none"}, "notes_on_the_results": {"notes": ["Spin–orbit coupling doesn't change the gap in r²SCAN on this structure, and so is taken not to change HSE06's."], "on_the_method": {"known_error": "In our tests on 19 crystals other than halides to which it gave over 6 eV, HSE06 missed the measured gap, mostly an edge of absorption, by 0.65 eV on average, and was usually too narrow."}}, "run_times": {"this_property": ["HSE06 single point (17 atoms, 32 k-points): 9 s on 16 vCPUs (AMD EPYC).", "r²SCAN single point (17 atoms, 49 k-points): 7 s on 4 vCPUs (AMD EPYC).", "r²SCAN single point (17 atoms, 242 k-points): 6 s on 16 vCPUs (AMD EPYC).", "r²SCAN single point with band energies (17 atoms, 49 k-points, bands at 69 k-points): 6 s on 16 vCPUs (AMD EPYC).", "r²SCAN single point with band energies (17 atoms, 49 k-points, bands at 10 k-points): 8 s on 4 vCPUs (AMD EPYC).", "r²SCAN+SOC single point with band energies (17 atoms, 49 k-points, with a search for the band edges over many further k-points): 12 s on 16 vCPUs (AMD EPYC).", "Together these used 9.8 vCPU-minutes.", "Of these, the runs added for a study of the band edges with spin–orbit coupling (methods run: r²SCAN, r²SCAN+SOC) used 7.4 vCPU-minutes.", "A calculation may also rest on runs that weren't added for it."]}}